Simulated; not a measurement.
{"material": "amorphous SiO₂/largely crystalline HfO₂ with an oxide layer of 75% Pb and 25% Sm", "family": "dipole layers between amorphous silica and largely crystalline hafnia", "design": {"dopant": "Pb", "codopant": "Sm", "share": 25}, "added_cations_1e14_per_cm2": {"Pb": 5.44, "Sm": 1.81}, "method": "Learned potentials made this structure. NEP89 quenched the two films, and PET-MAD relaxed them, and then, with every mass set to 25 u, melted the middle of the stack at 5000 K, held it at 3200 K for 4.5 ps, cooled it to 1400 K in 9 ps and then to 100 K, and relaxed it. r²SCAN in our DFT code at 500 eV (PAW, Γ point, dipole correction) then relaxed it for up to 12 steps, towards 0.12 eV/Å. Atoms tagged 0 stayed where the potentials put them, and those tagged 2 moved as one body. The undoped stacks' and crystalline oxides' values were calculated beforehand in our DFT code, with the same PAW files. A threshold shift is the vacuum step of a blank, which is the same stack with a layer of HfO₂, less this stack's. The learned potential is poor for open 4f shells, so it melted Y in place of Sm, and only the DFT relaxation tells the two apart. There Sm is trivalent, with its 4f electrons held in the core, so their levels are left out of the gap.", "check_against_measurements": "This method missed its check: for six elements, differences between mean shifts were 0.32 V off, where 0.25 was allowed and predicting no change gives 0.44. That supports a large change's direction, and not its size. The other quantities are unchecked. No measured shift was compared for Pb. No measured shift was compared for Sm.", "limits": "There is no silicon channel, gate metal or fixed charge, and the layer was put at the interface by hand. The potentials have no explicit long-range electrostatics. PET-MAD's energies favour large dipoles more than r²SCAN's do, so it probably exaggerates differences between layers. The slab's free faces can set its gap. The melt's height is fixed by an assumed volume for each oxide, which the added thickness mostly repeats.", "note": "This is one small glass. Its step scatters from glass to glass by 0.6 to 1.2 V, depending on the layer, so only the mean of many is a prediction. A state's shares are as our DFT code divides it among the atoms, and another division would give other shares.", "caution": "Some of these results are doubtful; see the notes after them.", "zero_of_the_shifts": "The blank only adds HfO₂ to HfO₂, which should shift nothing, yet its vacuum step lies 0.26 ± 0.05 V from that of the stack with no layer, for an unknown cause. So the zero of these shifts is unsure by about that much, and those from the blank were mostly more negative than the measured ones.", "threshold_shift_of_all_cells_V": {"mean": -0.701, "standard_error": 0.072, "cells": 126, "mean_from_the_stack_with_no_layer": -0.436}, "r2SCAN": {"vacuum_step_hafnia_less_silica_eV": -2.383, "slab_gap_eV": 3.584, "highest_filled_state_shares": {"Si": 0.04, "O": 0.95, "Hf": 0.0, "Pb": 0.01, "Sm": 0.0}, "lowest_empty_state_shares": {"Si": 0.01, "O": 0.38, "Hf": 0.08, "Pb": 0.53, "Sm": 0.0}, "threshold_shift_V": 0.451, "largest_force_left_eV_per_angstrom": 0.07, "dopants": {"Pb": {"effective_coordination_number": 3.3, "oxygen_bond_angstrom": 2.33, "share_of_its_oxygens_on_Si": 0.58, "share_of_its_oxygens_on_Hf": 0.42}, "Sm": {"effective_coordination_number": 5.55, "oxygen_bond_angstrom": 2.352, "share_of_its_oxygens_on_Si": 0.25, "share_of_its_oxygens_on_Hf": 0.83}}, "Si_O_Si_bridges": 41, "oxygens_on_one_Si": 14, "O_O_bonds": 0}, "structure_from_the_learned_potentials": {"cell_angstrom": [10.5, 10.5, 30.0], "elements": "Si O O O O Si Si O O O Si O Si O O Si Si O Si Si O O O O O O O Si O O Si O O O O O O O Si O Si Si O O Si O Si O O O O Si O O O O Si O O O Si O O Si O O Si O O Si Si Si O Hf Hf O O O O O O O O Hf O Hf O O O O O Hf O Hf O Hf O O O O O Hf Hf O O Hf Hf O O O O O Hf Hf O O O O Hf Hf O O O O Hf Hf O O O O Hf Hf O O Hf Hf O Hf Hf O O O Hf O Pb O Pb Pb Pb Sm O O Pb O O O Pb O O Sm O", "tags": "00000101101101110010101010110010110000110110010101101101111000011010010022122212111111222121212112212111221211122211112212211211122222211221221111111111111111111", "positions_angstrom": [[2.89, 8.423, 6.025], [7.888, 6.806, 6.374], [8.286, 2.009, 7.352], [9.665, 8.575, 5.877], [4.387, 8.602, 5.45], [0.182, 3.634, 14.268], [6.776, 9.222, 8.907], [4.344, 3.96, 9.579], [3.894, 5.2, 13.475], [8.072, 8.752, 8.043], [10.049, 9.451, 12.342], [3.106, 2.179, 10.878], [1.938, 3.24, 7.092], [7.228, 0.145, 9.601], [7.532, 7.999, 16.006], [9.128, 5.298, 10.127], [1.843, 8.073, 8.566], [3.144, 2.26, 6.613], [9.063, 8.534, 16.315], [1.388, 6.0, 6.567], [5.91, 2.088, 10.766], [4.971, 0.527, 5.86], [10.231, 7.821, 12.076], [1.742, 9.541, 5.668], [8.044, 5.926, 11.144], [8.966, 5.626, 8.562], [0.106, 5.83, 10.553], [9.525, 2.684, 11.555], [0.643, 9.047, 8.025], [0.4, 2.81, 6.788], [0.44, 0.636, 10.168], [2.182, 4.626, 6.329], [6.724, 7.857, 12.984], [0.394, 1.873, 11.266], [7.006, 9.18, 5.615], [5.868, 2.868, 6.304], [1.496, 6.551, 8.099], [10.315, 5.756, 6.27], [0.916, 6.99, 11.269], [6.231, 8.234, 10.001], [8.16, 8.385, 6.449], [7.016, 0.918, 10.994], [8.305, 1.631, 11.644], [10.125, 0.452, 6.398], [8.85, 5.644, 6.938], [1.872, 10.484, 9.945], [0.329, 9.528, 6.487], [1.839, 7.843, 10.221], [4.987, 1.571, 8.364], [9.195, 3.693, 10.343], [1.758, 6.488, 12.609], [9.874, 1.693, 7.369], [9.926, 10.04, 10.848], [6.41, 10.389, 12.079], [2.157, 7.042, 5.59], [6.646, 8.749, 18.395], [7.029, 9.426, 13.236], [2.415, 4.636, 11.148], [8.684, 9.563, 13.207], [5.635, 9.435, 7.78], [4.702, 1.822, 6.771], [6.578, 3.609, 8.666], [3.113, 8.473, 7.642], [2.497, 4.976, 12.73], [0.888, 9.9, 13.132], [1.97, 3.516, 8.677], [2.852, 3.51, 10.063], [10.328, 1.296, 8.854], [8.047, 4.34, 6.474], [5.418, 2.773, 9.391], [7.188, 3.207, 7.196], [5.518, 9.542, 6.167], [3.515, 2.184, 22.722], [0.015, 0.714, 24.116], [0.264, 4.689, 20.417], [7.011, 2.184, 22.727], [5.26, 4.671, 24.492], [5.266, 7.112, 24.543], [1.818, 0.628, 16.566], [5.267, 9.921, 24.488], [5.325, 6.223, 17.62], [10.5, 10.269, 18.652], [9.179, 3.429, 20.577], [3.525, 9.052, 20.313], [1.816, 3.333, 20.866], [8.524, 3.989, 18.474], [0.012, 4.712, 22.535], [0.009, 7.435, 22.73], [0.02, 9.963, 22.531], [9.262, 7.819, 17.799], [1.768, 9.918, 24.486], [7.24, 6.731, 17.81], [3.512, 4.712, 22.537], [3.358, 2.071, 20.542], [0.013, 2.186, 22.729], [5.875, 1.896, 18.988], [1.639, 8.644, 20.86], [3.513, 7.433, 22.733], [8.761, 4.671, 24.491], [7.55, 5.615, 19.413], [7.017, 7.431, 22.724], [3.474, 7.22, 17.616], [10.363, 1.03, 16.818], [9.468, 2.128, 18.184], [1.767, 1.86, 24.539], [3.516, 0.714, 24.114], [3.235, 0.577, 17.872], [8.759, 7.116, 24.55], [9.093, 10.133, 16.223], [5.269, 0.649, 17.309], [7.5, 0.932, 19.769], [3.519, 9.958, 22.532], [7.013, 5.965, 24.119], [8.761, 3.301, 23.018], [5.2, 2.969, 20.74], [4.352, 8.389, 16.093], [3.8, 2.425, 18.602], [2.379, 0.533, 19.778], [7.012, 0.716, 24.118], [8.763, 8.551, 23.015], [3.553, 9.195, 18.326], [1.761, 4.668, 24.491], [8.767, 9.924, 24.483], [10.341, 6.544, 20.222], [5.937, 9.415, 16.408], [1.762, 8.549, 23.015], [3.565, 7.048, 19.621], [1.398, 7.611, 17.959], [0.118, 4.494, 18.452], [5.261, 1.864, 24.545], [5.262, 3.303, 23.017], [5.266, 8.549, 23.016], [1.757, 7.11, 24.545], [7.014, 9.961, 22.534], [0.008, 5.964, 24.121], [6.884, 9.57, 20.246], [6.792, 3.223, 17.968], [1.764, 3.302, 23.015], [3.51, 5.963, 24.122], [8.469, 5.34, 16.98], [8.761, 1.864, 24.544], [7.014, 4.709, 22.536], [0.175, 8.316, 19.414], [1.726, 3.832, 13.648], [5.327, 5.718, 20.424], [0.029, 2.42, 15.323], [8.618, 6.432, 13.465], [3.89, 4.346, 15.519], [5.828, 6.564, 11.225], [9.664, 0.992, 20.161], [6.423, 10.018, 14.609], [9.682, 3.468, 12.967], [3.293, 0.197, 11.521], [4.917, 0.294, 20.118], [10.368, 5.069, 14.893], [5.376, 8.369, 20.954], [1.764, 8.436, 14.554], [2.561, 5.814, 16.406], [10.171, 7.823, 15.356], [0.254, 5.981, 16.834], [8.802, 9.079, 20.643]]}, "structure_after_r2SCAN": {"cell_angstrom": [10.5, 10.5, 30.0], "elements": "Si O O O O Si Si O O O Si O Si O O Si Si O Si Si O O O O O O O Si O O Si O O O O O O O Si O Si Si O O Si O Si O O O O Si O O O O Si O O O Si O O Si O O Si O O Si Si Si O Hf Hf O O O O O O O O Hf O Hf O O O O O Hf O Hf O Hf O O O O O Hf Hf O O Hf Hf O O O O O Hf Hf O O O O Hf Hf O O O O Hf Hf O O O O Hf Hf O O Hf Hf O Hf Hf O O O Hf O Pb O Pb Pb Pb Sm O O Pb O O O Pb O O Sm O", "tags": "00000101101101110010101010110010110000110110010101101101111000011010010022122212111111222121212112212111221211122211112212211211122222211221221111111111111111111", "positions_angstrom": [[2.89, 8.423, 6.025], [7.888, 6.806, 6.374], [8.286, 2.009, 7.352], [9.665, 8.575, 5.877], [4.387, 8.602, 5.45], [0.217, 3.704, 14.093], [6.776, 9.222, 8.907], [4.347, 3.971, 9.523], [3.945, 5.252, 13.425], [8.072, 8.752, 8.043], [10.011, 9.427, 12.253], [3.012, 2.349, 10.982], [1.938, 3.24, 7.092], [7.202, 0.16, 9.58], [7.655, 8.087, 15.87], [9.117, 5.269, 10.117], [1.843, 8.073, 8.566], [3.144, 2.26, 6.613], [9.186, 8.628, 16.17], [1.388, 6.0, 6.567], [5.851, 2.1, 10.763], [4.971, 0.527, 5.86], [10.219, 7.802, 12.027], [1.742, 9.541, 5.668], [8.028, 5.904, 11.13], [8.966, 5.626, 8.562], [0.097, 5.768, 10.591], [9.45, 2.663, 11.525], [0.643, 9.047, 8.025], [0.4, 2.81, 6.788], [0.432, 0.636, 10.164], [2.182, 4.626, 6.329], [6.629, 7.85, 12.966], [0.318, 1.838, 11.29], [7.006, 9.18, 5.615], [5.868, 2.868, 6.304], [1.496, 6.551, 8.099], [10.315, 5.756, 6.27], [0.915, 6.965, 11.246], [6.274, 8.218, 10.005], [8.16, 8.385, 6.449], [6.947, 0.918, 10.97], [8.228, 1.618, 11.647], [10.125, 0.452, 6.398], [8.85, 5.644, 6.938], [1.903, 10.55, 10.013], [0.329, 9.528, 6.487], [1.815, 7.851, 10.212], [4.987, 1.571, 8.364], [9.147, 3.658, 10.294], [1.78, 6.549, 12.603], [9.874, 1.693, 7.369], [9.909, 10.004, 10.758], [6.311, 10.364, 12.011], [2.157, 7.042, 5.59], [6.789, 8.809, 18.278], [6.983, 9.414, 13.147], [2.53, 4.855, 11.05], [8.63, 9.529, 13.081], [5.635, 9.435, 7.78], [4.702, 1.822, 6.771], [6.578, 3.609, 8.666], [3.113, 8.473, 7.642], [2.555, 5.042, 12.672], [0.827, 9.932, 13.049], [1.97, 3.516, 8.677], [2.852, 3.611, 10.048], [10.328, 1.296, 8.854], [8.047, 4.34, 6.474], [5.409, 2.78, 9.37], [7.188, 3.207, 7.196], [5.518, 9.542, 6.167], [3.7, 2.323, 22.574], [0.2, 0.852, 23.967], [0.444, 4.787, 20.279], [7.196, 2.322, 22.578], [5.445, 4.81, 24.344], [5.451, 7.251, 24.395], [1.934, 0.786, 16.416], [5.452, 10.059, 24.34], [5.482, 6.29, 17.232], [10.675, 10.349, 18.478], [9.325, 3.575, 20.468], [3.711, 9.16, 20.137], [1.989, 3.436, 20.732], [8.674, 4.071, 18.372], [0.197, 4.85, 22.387], [0.194, 7.574, 22.582], [0.205, 10.101, 22.383], [9.405, 7.917, 17.656], [1.952, 10.056, 24.338], [7.374, 6.796, 17.621], [3.697, 4.851, 22.388], [3.554, 2.173, 20.401], [0.198, 2.325, 22.581], [6.033, 1.99, 18.819], [1.826, 8.753, 20.694], [3.698, 7.571, 22.584], [8.946, 4.81, 24.342], [7.617, 5.714, 19.261], [7.202, 7.569, 22.576], [3.644, 7.356, 17.426], [10.469, 1.135, 16.664], [9.612, 2.222, 18.053], [1.952, 1.998, 24.39], [3.701, 0.852, 23.965], [3.341, 0.726, 17.717], [8.944, 7.254, 24.402], [9.192, 10.229, 16.101], [5.408, 0.767, 17.19], [7.655, 1.024, 19.603], [3.704, 10.096, 22.383], [7.198, 6.104, 23.971], [8.946, 3.44, 22.869], [5.383, 3.114, 20.584], [4.474, 8.535, 15.927], [3.96, 2.547, 18.461], [2.516, 0.676, 19.623], [7.197, 0.854, 23.97], [8.948, 8.69, 22.866], [3.724, 9.352, 18.168], [1.946, 4.806, 24.343], [8.952, 10.063, 24.335], [10.525, 6.635, 20.036], [6.062, 9.522, 16.312], [1.947, 8.687, 22.866], [3.836, 7.175, 19.42], [1.597, 7.754, 17.798], [0.264, 4.527, 18.338], [5.446, 2.003, 24.397], [5.447, 3.442, 22.869], [5.451, 8.688, 22.868], [1.942, 7.248, 24.396], [7.199, 10.1, 22.386], [0.193, 6.102, 23.972], [7.073, 9.678, 20.098], [6.96, 3.306, 17.809], [1.949, 3.44, 22.867], [3.695, 6.102, 23.974], [8.605, 5.402, 16.857], [8.946, 2.002, 24.396], [7.199, 4.847, 22.388], [0.359, 8.412, 19.227], [1.71, 3.846, 13.402], [5.537, 5.822, 20.386], [0.084, 2.526, 15.196], [8.597, 6.426, 13.392], [4.408, 4.638, 15.531], [5.798, 6.539, 11.176], [9.905, 1.088, 20.091], [6.482, 10.109, 14.517], [9.597, 3.498, 12.906], [3.164, 0.399, 11.709], [5.06, 0.438, 20.022], [10.444, 5.165, 14.684], [5.558, 8.513, 20.822], [1.844, 8.493, 14.37], [2.772, 5.874, 16.311], [10.279, 7.919, 15.206], [0.442, 6.031, 16.668], [8.98, 9.183, 20.523]]}, "notes_on_the_results": {"known_limit": "Where our DFT code holds a lanthanide's 4f shell in the core, it uses pslibrary's PAW files with an added f projector. That projector was set by agreement with VASP, so a repeat in VASP isn't wholly independent. "}, "run_times": ["melt and quench of 2 cells with the learned potential PET-MAD, 64 runs (161 atoms): 2,015 to 6,331 s each on 4 vCPUs (AMD EPYC, Intel Xeon).", "r²SCAN relaxation in our DFT code, 127 runs (161 atoms): 126 to 974 s each on 16 vCPUs (AMD EPYC, Intel Xeon).", "HSE06 single point in our DFT code, 4 runs (161 atoms): 677 to 1,255 s each on 16 vCPUs (AMD EPYC, Intel Xeon)."]}